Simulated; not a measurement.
{"formula": "BiAuTe2", "space_group": "R-3m", "property": "band gap", "method": {"name": "HSE06, without phonons or spin–orbit coupling, but for the values that name the coupling", "program": "dft", "known_error": "In our tests on 56 compounds of Tl, Pb or Bi, HSE06 without spin–orbit coupling missed the measured gap by 0.5 eV on average, and was usually too wide."}, "notes": ["HSE06's band edges were sought on its k-mesh, at points where the ground state's bands lie at or near their edges, and where its own levels pointed to a narrower gap. So a place that symmetry doesn't fix is usually taken from those bands, and is only rough.", "The change that spin–orbit coupling makes to the gap is from HSE06 made self-consistent with it.", "The gap with the coupling is the one to compare with measurement.", "In our tests on 16 gaps under 4 eV, HSE06 with the coupling was 0.2 eV narrower than measured on average, and it can be 1 eV narrower in an ionic crystal.", "Coordinates of k are in the reciprocal axes of the conventional cell.", "The remaining notes are on the crystal's structure and ground state.", "The ground state's two gaps alone don't show whether spin–orbit coupling has inverted the bands."], "structure": {"cell": {"a": 4.568, "c": 25.364}, "sites": [["Bi", "3a", 0, 0, 0], ["Au", "3b", 0, 0, 0.5], ["Te", "6c", 0, 0, 0.3995]], "relaxed_in": "r²SCAN+rVV10", "starting_structure": "a calculated one from the Alexandria database"}, "values": {"band_gap_eV": 1.33, "gap_type": "indirect", "valence_top_at": "near k = (0.14, 0.14, 1.5)", "conduction_bottom_at": "zone-boundary point k = (0, 0, 1.5)", "least_direct_gap_eV": 1.68, "least_direct_gap_at": "Γ", "band_gap_with_spin_orbit_eV": 0.52, "least_direct_gap_with_spin_orbit_eV": 0.65}, "ground_state": {"method": "r²SCAN+rVV10", "program": "dft", "energy_above_hull_meV_per_atom": 196, "band_gap_eV": 1.04, "band_gap_with_spin_orbit_eV": 0.34, "magnetic_order": "none"}, "notes_on_the_results": {"notes": ["The remaining notes are on the crystal's structure and ground state.", "Another structure of this formula, one built by analogy in space group R-3m too but with its atoms arranged differently, lies 98 meV per atom below the crystal."]}, "run_times": {"this_property": ["HSE06 single point with band energies (4 atoms, 108 k-points, bands at 6 k-points): 19 s on 16 vCPUs (Intel Xeon).", "HSE06+SOC single point with band energies (4 atoms, 108 k-points, bands at 3 k-points): 2.2 min on 16 vCPUs (Intel Xeon).", "Together these used 40 vCPU-minutes."]}}